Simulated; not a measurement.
{"formula": "Ti4TaC4", "space_group": "I4/m", "property": "surface energy and work function", "of": {"face": "(1 0 1)", "termination": "Ti, with C at 0.33 Å and Ti at 0.74 Å beneath it as cut"}, "method": {"name": "r²SCAN on a slab", "program": "dft", "known_error": "In our r²SCAN tests, work functions were 0.2 eV too low on average and up to 0.7 (37 faces of 16 crystals), and five elements' mean surface energies within 21% of measurement; compounds' are untested."}, "notes": ["The surface stress is rough: in our test on one face of a metal, it went from 0.8 to 1.9 N/m with the mesh and the thickness.", "The cut breaks 31.9 Ti–Ti (2.99 to 3.26 Å), 21.3 Ti–C (2.16 to 2.24 Å) and 14.2 Ti–Ta (3.16 Å) bonds per nm², for the two new faces together.", "The slab is bare and stoichiometric. A learned potential (PET-OMat) chose its cut and starting positions, from which r²SCAN relaxed it. A reconstruction may have been missed, and no other thickness was tried.", "The values leave out spin–orbit coupling."], "structure": {"cell": {"a": 6.916, "c": 4.305}, "sites": [["Ti", "8h", 0.1852, 0.3892, 0], ["Ta", "2a", 0, 0, 0], ["C", "8h", 0.0985, 0.7017, 0]], "relaxed_in": "r²SCAN", "starting_structure": "a calculated one from the Alexandria database", "slab": {"atoms": 27, "thickness_A": 11.0, "surface_cell": {"a": 5.34, "b": 5.34, "gamma": 80.7}}}, "values": {"surface_energy_J_per_m2": 2.75, "work_function_eV": 3.22, "tensile_surface_stress_averaged_over_directions_N_per_m": 0.9, "outer_atoms_move_out_from_slab_middle_A": {"Ti": -0.14}}, "ground_state": {"method": "r²SCAN", "program": "dft", "energy_above_hull_meV_per_atom": 55, "magnetic_order": "none"}, "run_times": {"this_property": ["The learned potential PET-OMat, first guess at the structure, which DFT may not use (9 atoms): 14 s on 4 vCPUs (Intel Xeon).", "The learned potential PET-OMat, screening and relaxations of candidate slabs, 3 runs (at most 112 atoms): from 35 s (1 face) to 2.2 min (14 faces) on 16 vCPUs, summing to 3.8 min.", "r²SCAN relaxation in a fixed cell (45 atoms, 36 k-points, cell with vacuum, 6 steps): 54 s on 4 vCPUs (AMD EPYC).", "r²SCAN relaxation in a fixed cell, 3 runs (cell with vacuum): from 35 s (27 atoms, 49 k-points, 6 steps) to 66 s (54 atoms, 36 k-points, 7 steps) on 16 vCPUs, summing to 2.5 min.", "r²SCAN single point, 3 runs: from 31 s (45 atoms, 64 k-points, cell with vacuum) to 59 s (54 atoms, 78 k-points, cell with vacuum) on 16 vCPUs (AMD EPYC), summing to 2.3 min.", "r²SCAN single point, 5 runs: from 2.0 min (9 atoms, 2,178 k-points) to 4.6 min (9 atoms, 1,984 k-points) on 4 vCPUs (Intel Xeon), summing to 16 min.", "Together these used 3.5 vCPU-hours.", "These runs were for 4 cuts of its faces together."]}}